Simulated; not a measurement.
{"material": "amorphous C₄₈Si₂₄H₁₇N₁₁ at 2.018 g/cm³", "nominal_atomic_percent": {"C": 48.0, "H": 17.0, "N": 11.0, "Si": 24.0}, "how_its_cells_were_made": "Learned potentials (NEPs) cooled 6 melts of about 114 atoms (starting temperature 3800 to 4000 K) at 8.4 to 35 K/ps, at the stated density. Of several coolings of each, the amorphous one of lowest energy was annealed by the learned potential PET-MAD. The amorphous ones were 5 from NEP89. VASP, in r²SCAN+rVV10 without spin, then relaxed each glass's atoms at 0 K. Springs hindered gas molecules from forming while it was hot. The density is an input. So fast a quench leaves far more dangling bonds than a real film has, and the composition may really crystallise or unmix.", "remarks": ["Some of these results are doubtful; see the notes after them."], "cell": "Number 2 of 5. One cell's values scatter about the glass's.", "atoms_in_the_cell": {"C": 56, "H": 20, "N": 12, "Si": 28}, "structure": {"method": "A learned potential's quench, last relaxed in r²SCAN+rVV10 by our DFT code.", "cubic_cell_side_angstrom": 11.067, "positions_angstrom": {"C": [[9.43, 4.0, 6.03], [9.94, 9.41, 0.89], [4.24, 3.83, 5.52], [9.09, 8.0, 8.74], [3.77, 1.26, 6.99], [7.0, 6.31, 5.92], [3.64, 6.09, 1.68], [6.37, 7.99, 0.65], [8.52, 0.92, 9.5], [6.54, 6.99, 7.02], [8.88, 3.1, 1.62], [10.54, 2.19, 3.98], [4.32, 5.41, 7.88], [3.74, 8.46, 10.09], [1.07, 3.31, 10.55], [3.13, 5.82, 7.4], [0.1, 2.28, 10.37], [4.27, 6.08, 2.97], [9.23, 3.94, 2.63], [6.6, 0.91, 4.52], [0.91, 4.36, 5.33], [10.45, 4.57, 4.97], [7.53, 9.04, 0.57], [10.05, 10.37, 10.94], [9.95, 6.88, 8.85], [1.44, 9.65, 10.5], [7.56, 10.3, 10.99], [4.73, 9.15, 7.73], [1.61, 1.17, 4.96], [3.91, 6.92, 0.62], [8.76, 8.75, 1.22], [0.79, 0.97, 10.39], [0.44, 5.07, 8.17], [4.63, 8.32, 8.82], [8.79, 10.89, 10.51], [8.48, 1.08, 6.28], [3.06, 7.14, 10.55], [5.1, 7.14, 3.33], [8.86, 8.83, 7.7], [6.3, 0.05, 10.89], [0.4, 10.74, 10.54], [10.45, 3.75, 3.58], [2.75, 9.65, 10.11], [4.77, 8.15, 0.36], [4.07, 1.1, 0.98], [0.74, 4.21, 3.03], [4.97, 1.87, 7.55], [7.59, 0.97, 5.35], [6.07, 1.24, 8.12], [4.31, 2.8, 4.32], [7.63, 9.64, 7.76], [8.94, 4.22, 9.35], [1.63, 4.51, 4.0], [10.82, 6.38, 7.91], [0.89, 1.65, 3.91], [1.98, 6.53, 10.03]], "H": [[2.84, 6.87, 7.46], [5.46, 10.56, 10.45], [9.91, 1.62, 3.29], [1.38, 1.79, 2.95], [1.05, 8.69, 10.82], [0.95, 3.27, 5.46], [9.45, 8.81, 6.79], [8.43, 8.14, 9.59], [10.84, 9.1, 1.4], [0.95, 4.14, 1.96], [1.56, 7.11, 9.21], [10.45, 6.94, 2.42], [10.26, 5.63, 4.76], [10.98, 6.89, 6.95], [0.33, 10.88, 7.17], [7.17, 9.45, 8.74], [2.82, 5.39, 1.5], [9.48, 2.22, 1.4], [2.32, 9.91, 6.81], [3.18, 10.57, 9.71]], "N": [[7.93, 6.65, 3.27], [5.59, 10.2, 2.6], [3.49, 1.66, 0.14], [6.69, 4.85, 1.55], [6.58, 3.08, 10.42], [6.49, 8.96, 5.0], [8.71, 6.23, 0.51], [4.21, 10.66, 5.1], [6.47, 5.76, 9.83], [6.3, 2.06, 2.09], [7.01, 3.95, 4.31], [6.74, 4.03, 7.48]], "Si": [[6.67, 7.29, 4.37], [6.32, 8.79, 6.74], [5.77, 0.5, 1.56], [1.82, 4.57, 7.0], [6.73, 1.51, 9.77], [5.0, 3.8, 7.17], [7.07, 3.26, 1.01], [7.15, 4.27, 9.18], [7.54, 4.49, 5.97], [6.05, 2.54, 3.81], [5.71, 10.36, 4.33], [9.61, 2.42, 9.41], [9.88, 2.15, 5.79], [9.04, 7.12, 1.99], [2.23, 2.03, 10.02], [7.7, 0.41, 7.81], [0.7, 1.16, 6.63], [3.71, 10.42, 6.81], [3.48, 1.26, 5.07], [5.58, 6.6, 8.57], [3.56, 4.59, 4.07], [5.28, 8.55, 2.1], [6.96, 6.18, 0.38], [2.39, 2.33, 7.73], [10.0, 4.02, 7.83], [9.69, 5.68, 10.28], [7.68, 4.94, 3.02], [0.82, 5.06, 10.06]]}}, "density": {"method": "It's an input.", "g_per_cm3": 2.02}, "pressure": {"method": "The static pressure at that density, in r²SCAN+rVV10 by our DFT code.", "known_error": "It was within 1.5 GPa of VASP's in 19 films. It depends on the quench, and isn't a prediction of a deposited film's stress.", "gpa": -2.1}, "thermal_conductivity": {"method": "Calculated by the harmonic theory of Allen and Feldman, in r²SCAN+rVV10 without spin, by our plane-wave PAW DFT code. That relaxed the cell's atoms again at its volume, to 0.003 eV/Å, and found its force constants by perturbation theory, at 500 eV and the k-point (¼, ¼, ¼). They were interpolated to 4×4×4 wavevectors, with the long-ranged forces of the Born charges. A mode's diffusivity sums its couplings to the others by the heat flux, and we gave that sum's delta function a Gaussian's standard deviation of 1.9 meV, which is four spacings of the lower half of the modes. The modes have Bose–Einstein statistics, and the structure is frozen at every temperature. Anharmonicity, the long free paths of sound waves, any electrons' heat and a film's interfaces are left out.", "known_error": "It failed its check, and can read far too low. For 17 films of silicon nitride, silicon and carbon at room temperature, it gave a median 0.7 of the measured value, and 0.4 to 1.0 for eight in ten. It told them apart no better than one constant does. Hydrogenated silicon came out at a third of the measured value, and a bulk diamond-like carbon at under a tenth. Three carbon films read 0.8 to 1.5 at room temperature, and 0.4 to 0.9 at 100 K.", "cautions": ["Some of these results are doubtful; see the notes after them."], "at_300_k_w_per_m_k": 0.924, "along_x_y_and_z_at_300_k_w_per_m_k": [0.913, 1.04, 0.818], "by_temperature_w_per_m_k": {"100 K": 0.373, "150 K": 0.581, "200 K": 0.735, "250 K": 0.845, "300 K": 0.924, "400 K": 1.02, "500 K": 1.08, "600 K": 1.12}, "notes_on_the_results": {"cautions": ["In this cell, halving or doubling the Gaussian changes the value at 100 K by 13%."]}}, "dielectric_response": {"method": "Perturbation theory in r²SCAN+rVV10 by our DFT code, on a shifted 2×2×2 mesh, with the ions' part from the harmonic modes at Γ. One soft mode can dominate that part in a cell.", "known_error": "These weren't checked against measurements, and defect levels in a quenched cell's gap can inflate them. In 16 cells the electronic constant was a median 7% above that of a method in VASP, and the static one 11%.", "electronic_dielectric_constant": 5.66, "static_dielectric_constant": 7.48, "mean_born_charges_e": {"C": -0.69, "H": -0.05, "N": -2.5, "Si": 2.49}}, "notes_on_the_results": {"remarks": ["1 of the 6 melts ended with crystallites or stacked layers, and is left out."]}, "run_times": ["r²SCAN+rVV10 relaxation, perturbation theory with a field and Allen–Feldman sums in our DFT code (116 atoms): 838 s on 16 vCPUs (AMD EPYC)."]}